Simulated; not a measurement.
{"formula": "Tl2PbNb2O7", "space_group": "C2/m", "property": "refractive index and optical absorption", "method": {"name": "r²SCAN+rVV10 by independent particles, moved to HSE06's gap, without excitons, local fields, phonons or spin–orbit coupling", "program": "dft", "known_error": "In our tests on 54 crystals with direct gaps over 1.2 eV, it missed the refractive index measured below the gap by 3% on average, while Abbe numbers were about a quarter too high, and absorption near the edge was often only half the measured."}, "notes": ["If p, d or f levels of Tl and Pb form a band edge, spin–orbit coupling mixes them, which can brighten a weak or forbidden transition, though not one that parity forbids, and can shrink the spread between polarisations.", "The onsets share the error of HSE06's gap. In our tests on 25 oxides of early transition metals to which it gave 2 to 4 eV, HSE06 missed the measured gap, mostly an edge of absorption, by 0.4 eV on average, and was usually too wide.", "Coordinates of k are in the reciprocal axes of the conventional cell.", "The remaining notes are on the crystal's structure and ground state.", "The gap in r²SCAN+rVV10 is typically 20 to 30% too narrow, by our tests."], "caution": "Some of these results are doubtful; see the notes after them.", "values": {"refractive_index_at_long_wavelengths": 2.45, "electronic_permittivity": 6.0, "refractive_index_at_589_nm": 2.56, "refractive_index_at_589_nm_by_polarisation": {"at 39° from a": 2.48, "along b": 2.55, "at 28° from c": 2.66}, "birefringence_at_long_wavelengths": 0.152, "birefringence_at_589_nm": 0.177, "abbe_number": null, "onset_of_direct_absorption_at_1_per_μm_eV": 3.72, "onset_above_band_gap_eV": 1.23, "onset_of_direct_absorption_at_10_per_μm_eV": 4.01, "direct_absorption_at_589_nm_per_μm": 0, "efficiency_of_an_ideal_solar_cell_0.5_μm_thick_by_direct_absorption_percent": 0.4}, "structure": {"cell": {"a": 5.668, "b": 5.637, "c": 11.447, "beta": 100.58}, "sites": [["Tl", "4i", 0.1874, 0, 0.3939], ["Pb", "2a", 0, 0, 0], ["Nb", "4i", 0.4133, 0, 0.8125], ["O", "2b", 0, 0.5, 0], ["O", "4i", 0.3802, 0, 0.6484], ["O", "8j", 0.1898, 0.2528, 0.8279]], "relaxed_in": "r²SCAN+rVV10", "starting_structure": "a calculated one from the Alexandria database"}, "ground_state": {"method": "r²SCAN+rVV10", "program": "dft", "energy_above_hull_meV_per_atom": 1, "magnetic_order": "none"}, "notes_on_the_results": {"notes": ["Every transition is moved up by 0.73 eV, which makes the least direct gap 3.42 eV, as in HSE06. The band gap in HSE06 is 2.49 eV, and without phonons nothing is absorbed between the two.", "The transition across r²SCAN+rVV10's least direct gap, at a point near k = (0.04, 0, −0.5), is weak: its Kane energy 2|p|²/m is 0.02 eV, as a mean over polarisations. That is summed over the 2 transitions within about 0.03 eV of the lowest. The first transition at that point whose mean Kane energy is 1 eV or more lies 0.96 eV higher.", "Direct absorption that is under 1 per μm, but can still matter in a thick piece, begins at the least direct gap of 3.42 eV.", "Some polarisation reaches 1 per μm at 3.71 eV, and at 3.94 eV all of them do, a spread of 0.23 eV. The first polarisation lies at 21° from a and the last at 26° from c, 85° apart.", "Up to 10 eV, the mean ε₂, smoothed by 0.1 eV, has a peak of 11 at 5.9 eV.", "The mean index rises by 0.0921 from 656 to 486 nm, for an Abbe number of 17.0, which doesn't count, since with phonons the crystal would absorb some of that light across its indirect gap.", "Sunlight (AM1.5G) offers 6.3 mA/cm² above the band gap of 2.49 eV, of which a film 500 nm thick on a mirror, with no reflection at its front, absorbs 0.2 by direct transitions. With only the radiative loss of a perfect absorber with that gap, a film's efficiency would be 0.4%. With so indirect a gap a real film also absorbs with a phonon's help, as silicon does, and could be far more efficient."]}, "run_times": {"this_property": ["HSE06 single point with band energies (12 atoms, 64 k-points, bands at 3 k-points): 22 s on 16 vCPUs (Intel Xeon).", "r²SCAN+rVV10 single point with independent-particle optics (12 atoms, 98 k-points, 103 bands, k·p interpolation between the k-points): 93 s on 4 vCPUs (Intel Xeon).", "r²SCAN+rVV10 single point with independent-particle optics (12 atoms, 98 k-points, 1 k-point for the optics, 30 empty bands): 33 s on 4 vCPUs (Intel Xeon).", "Together these used 14 vCPU-minutes."]}}